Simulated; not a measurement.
{"step": "CH2C(CH)N* → CHC(CH)N* + H*", "face": "Mo(111)", "about": "Part of a network of reactions for the thermal atomic layer deposition of Mo on itself. The slab was cut from the crystal at rev-vdW-DF2's lattice (a = 3.149 Å), and is 9.7 Å thick, with its lowest 50% of atoms held. In rev-vdW-DF2 its surface energy is 8% above that of the lowest face that was tried, (110). In rev-vdW-DF2's tests of this slab with Cl, CO and an adatom, a finer k-mesh than the energies' moved an energy of adsorption by up to 0.03 eV (1.5%), a wider cell (where the site was the same) by 0.010 eV (0.6%), and more held layers by 0.06 eV (3.7%), where the percentages are of those energies' mean size.", "method": "Plane-wave PAW DFT in our DFT code. rev-vdW-DF2 made the structures and vibrations, from starts that learned potentials proposed, and r²SCAN+rVV10, optB88-vdW and RPBE are single points on those structures. optB88-vdW is close kin to rev-vdW-DF2, so their agreement shows little, and RPBE has no dispersion, so it binds large fragments too weakly. A star marks what is adsorbed. Each fragment is alone in its cell on a clean face, where a film that grows is crowded and rough. Energies are electronic, with no zero-point energy unless they say so. The slab is Mo84, with its lowest 42 atoms held, in a cell of 1.20 nm² by 25 Å, with a dipole correction. Its k-mesh is 2×2 shifted for structures and 3×3 shifted for energies, which are extrapolated from a Gaussian smearing of 0.2 eV. Each energy had a search for lower electronic states. rev-vdW-DF2's also tested for a magnet, and the other methods have spin only where it found one. Wavenumbers are with the slab held still, so by the reduced mass the stretch of a bond to one of its atoms is too low, by up to about half where that atom is much the lighter. Reactants and products are each at their lowest found, and apart, from runs that aren't among those timed here. Atoms count as bonded within 1.22 times the sum of their covalent radii plus 0.1 Å, and hollows of different stacking aren't told apart.", "search": "The learned potential PET-MAD began 18 scans and 40 guesses with the bonds half made, and refined the lowest, which it also tried at 24 other places. Another learned potential climbed from 32 copies of the lowest tops. DFT tried 1 of the lowest paths, and a lower one may exist. Moves between sites and conformers are taken to be faster than the step. One calculator jumped between all these structures, which is the likely cause of any warning on its trajectory's energy.", "known_errors": ["Against 15 barriers of small molecules on Ru, Rh, Ir and NiAl, derived from measurements (three are those of functionals that match molecular beams, one of them RPBE), the mean absolute error was 0.41 eV (46% of the mean size) in rev-vdW-DF2, 0.50 (55%) in r²SCAN+rVV10, 0.35 (39%) in optB88-vdW and 0.16 (18%) in RPBE. On average rev-vdW-DF2 put the 7 from the gas 0.56 eV (77%) too low, the 5 splittings on the surface 0.29 eV (31%) too low and the 3 recombinations 0.28 eV (22%) too high. In rev-vdW-DF2, 29 differences between them of over 0.2 eV (0.87 on average) were 58% off, and 86% had the right sign. So rev-vdW-DF2 missed our pass mark (0.2 eV and 25%, with differences under 50% off and 85% right in sign). RPBE met it. Trends between faces are barely tested. No measured case had a halogen, a precursor or a large ligand, or was on Mo or a silicide.", "A random 162 steps were searched again on PET-MAD alone, about three times as hard and from another seed. In rev-vdW-DF2 its top was over 0.1 eV lower (about 14% of a typical barrier) in 24, and that much higher in 11. Only 10 of the lower ones were converged saddles that lead to the products, and those were at most 0.5 eV lower.", "As a test of the program alone, VASP made r²SCAN+rVV10 single points on the same structures for 1099 steps of smaller fragments without spin. Its barriers differed from our DFT code's by a mean 0.004 eV (0.6% of their mean size), and by at most 0.03."], "outcome": "The top is a saddle that was converged on DFT's forces, with a negative curvature along its mode. DFT relaxations from its two sides gave the structures before and after it. Those could stop at 0.05 eV/Å, so either may be a shelf and no true minimum.", "top_above_the_reactants_eV": {"rev-vdW-DF2": 0.84, "r²SCAN+rVV10": 0.92, "optB88-vdW": 0.94, "RPBE": 0.92, "range": "0.10 eV, 11% of their mean size (0.10 eV without RPBE)"}, "reaction_energy_eV": {"rev-vdW-DF2": -0.22, "r²SCAN+rVV10": -0.26, "optB88-vdW": -0.17, "RPBE": -0.18, "range": "0.09 eV, 43% of their mean size (0.09 eV without RPBE)", "signs": "agree"}, "rates": {"about": "By transition-state theory, at kT/h over the highest in free energy of the top and the two sides, with no tunnelling, diffusion or count of equivalent paths. Where two fragments meet, a constant is per site, and is to be multiplied by both coverages. The adsorbate's atoms vibrate harmonically on a rigid slab, with imaginary modes and those under 50 cm⁻¹ raised to that, which understates the entropy of what is loosely bound.", "°C": [200, 300, 400], "forward": {"rev-vdW-DF2_zero_point_change_to_the_top_eV": -0.16, "rev-vdW-DF2_prefactor_over_the_top_at_300_°C_per_s": "5.9e+12", "log10_rate_constant_per_s": {"rev-vdW-DF2": [5.5, 6.8, 7.7], "r²SCAN+rVV10": [4.7, 6.1, 7.2], "optB88-vdW": [4.4, 5.9, 7.0], "RPBE": [4.6, 6.1, 7.1], "range": [1.1, 0.9, 0.7], "range_without_RPBE": [1.1, 0.9, 0.7]}}, "backward": {"rev-vdW-DF2_zero_point_change_to_the_top_eV": -0.03, "rev-vdW-DF2_prefactor_over_the_top_at_300_°C_per_s": "7.6e+12", "log10_rate_constant_per_s": {"rev-vdW-DF2": [1.8, 3.8, 5.2], "r²SCAN+rVV10": [0.6, 2.8, 4.3], "optB88-vdW": [1.3, 3.4, 4.8], "RPBE": [1.4, 3.4, 4.9], "range": [1.2, 1.0, 0.9], "range_without_RPBE": [1.2, 1.0, 0.9]}}}, "in_rev-vdW-DF2": {"apart": {"CH2C(CH)N*": "C to 3 Mo; C to 1 Mo; C to 2 Mo; N to 4 Mo", "CHC(CH)N*": "C to 3 Mo (×2); C to 2 Mo; N to 4 Mo", "H*": "H to 2 Mo"}, "along_the_path": {"before": {"eV_against_the_top_on_the_structures_mesh": -0.83, "parting_C4–H6_Å": 1.11, "bonded": "C to 3 Mo; C to 1 Mo; C to 2 Mo; N to 4 Mo"}, "top": {"eV_against_the_top_on_the_structures_mesh": 0.0, "parting_C4–H6_Å": 1.62, "bonded": "C to 3 Mo (×2); C to 2 Mo; H to 2 Mo; N to 4 Mo"}, "after": {"eV_against_the_top_on_the_structures_mesh": -1.26, "parting_C4–H6_Å": 3.51, "bonded": "C to 3 Mo (×2); C to 2 Mo; H to 2 Mo; N to 4 Mo"}}, "at_the_top": {"bonds_to_the_slab_Å": {"C1–Mo(s)": [2.23, 2.38, 2.44], "C3–Mo(s)": [2.32, 2.67], "C4–Mo(s)": [2.25, 2.31, 2.65], "H6–Mo(s)": [1.91, 2.02], "N7–Mo(s)": [2.09, 2.15, 2.18, 2.26]}, "own_bonds_Å": {"C1–H2": 1.1, "C1–C3": 1.45, "C3–C4": 1.47, "C4–H5": 1.1, "C3–N7": 1.4}, "bader_charge_e": -2.25, "bader_charges_e": {"C1": -0.61, "H2": 0.03, "C3": 0.28, "C4": -0.5, "H5": 0.05, "H6": -0.18, "N7": -1.33}, "work_function_eV": {"clean": 4.27, "with_it": 4.07}, "d_band_centre_of_the_bonded_atoms_when_clean_eV": -0.17, "largest_move_of_a_slab_atom_Å": 0.23, "wavenumbers_cm-1": "1005i 239 260 279 341 348 431 515 537 559 638 683 774 889 982 1041 1164 1184 1316 3000 3018", "structure_Å": "C1 0.00 0.00 1.27; H2 0.36 -0.37 2.24; C3 -0.27 1.41 1.10; C4 0.63 2.54 1.35; H5 1.04 2.72 2.35; H6 0.51 4.12 1.01; N7 -1.43 1.72 0.37; Mo(s) 0.35 -1.03 -0.67; Mo(s) 1.79 1.04 0.11; Mo(s) -2.07 -0.43 0.07; Mo(s) -0.50 1.49 -1.55; Mo(s) 1.24 3.53 -0.65; Mo(s) -1.26 3.88 0.07; Mo(s) -3.21 2.00 -0.69"}}, "run_times": ["a search for a fragment's poses with the learned potential PET-MAD (91 atoms): 657 s on 16 vCPUs (Intel Xeon).", "a search for a step's saddles with the learned potential PET-MAD (91 atoms): 326 s on 16 vCPUs (AMD EPYC).", "rev-vdW-DF2 search for a saddle and its ends in our DFT code, with the learned potential PET-MAD choosing the steps (91 atoms): 842 s on 16 vCPUs (Intel Xeon).", "rev-vdW-DF2 relaxation of a slab in our DFT code (84 atoms): 71 s on 16 vCPUs (Intel Xeon).", "rev-vdW-DF2 single point on a slab in our DFT code, with a search for lower electronic states, 3 runs (84 to 91 atoms): 55 to 929 s each on 16 vCPUs (AMD EPYC, Intel Xeon).", "r²SCAN+rVV10 single point on a slab in our DFT code, with a search for lower electronic states, 2 runs (84 to 91 atoms): 183 to 535 s each on 16 vCPUs (AMD EPYC, Intel Xeon).", "optB88-vdW single point on a slab in our DFT code, with a search for lower electronic states, 2 runs (84 to 91 atoms): 81 to 95 s each on 16 vCPUs (AMD EPYC, Intel Xeon).", "RPBE single point on a slab in our DFT code, with a search for lower electronic states, 2 runs (84 to 91 atoms): 57 to 168 s each on 16 vCPUs (AMD EPYC, Intel Xeon).", "searches for saddles and their ends with a learned potential, and not DFT (91 atoms): 16 s on one shared H100.", "rev-vdW-DF2 force constants of an adsorbate by finite differences in our DFT code, 2 runs (91 atoms): 492 to 854 s each on 16 vCPUs (AMD EPYC, Intel Xeon)."]}